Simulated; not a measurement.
{"formula": "Al2TeSe4", "space_group": "I4/m", "property": "infrared spectrum", "method": {"name": "r²SCAN+rVV10, from the harmonic vibrations at Γ and the Born charges, with the response to a field in r²SCAN", "program": "dft", "known_error": "In our tests of r²SCAN on 200 measured infrared and Raman lines of 41 crystals, half of the frequencies were within 1.6% and nine in ten within 7%, soft ones worst, but no intensity was compared with a measurement."}, "notes": ["By symmetry, the optical modes are 2Ag + 3Bg + 2Eg, seen in Raman spectra alone; 2Au + 3Eu, seen in infrared spectra alone; and Bu, seen in neither.", "Only a few kinds of bond are examined in naming a mode's motion, so it may also stretch others.", "The lines are at their harmonic, transverse frequencies. Stability away from Γ wasn't calculated. Intensities are areas, averaged over directions and for a mole of the formula as it's written. A relative one has the largest as 100, and is null where symmetry forbids the line. Brackets give the direction of the field that is absorbed. Only the main shares of the kinetic energy are given.", "The values leave out spin–orbit coupling.", "The remaining notes are on the crystal's structure and ground state.", "The gap in r²SCAN+rVV10 is typically 20 to 30% too narrow, by our tests.", "With spin–orbit coupling a gap in r²SCAN+rVV10 is usually too narrow, so it needn't be nearer the real one than the gap without."], "values": {"infrared_active_lines": 5, "strongest_line_cm-1": 341, "its_intensity_km_per_mol": 1306, "total_intensity_km_per_mol": 3089, "highest_polar_longitudinal_frequency_cm-1": 402, "lines": [{"frequency_cm-1": 94, "symmetry": "Eu (⊥ c)", "relative_intensity": 20, "raman_active": false, "kinetic_energy": "Te 52%, Se 40%"}, {"frequency_cm-1": 106, "symmetry": "Au (∥ c)", "relative_intensity": 0, "raman_active": false, "kinetic_energy": "Te 74%, Se 20%"}, {"frequency_cm-1": 108, "symmetry": "Eg", "relative_intensity": null, "raman_active": true, "kinetic_energy": "Se 77%, Al 23%"}, {"frequency_cm-1": 127, "symmetry": "Eu (⊥ c)", "relative_intensity": 50, "raman_active": false, "kinetic_energy": "Se 76%, Te 21%"}, {"frequency_cm-1": 128, "symmetry": "Bg", "relative_intensity": null, "raman_active": true, "kinetic_energy": "Se 98%"}, {"frequency_cm-1": 128, "symmetry": "Ag", "relative_intensity": null, "raman_active": true, "kinetic_energy": "Se 100%"}, {"frequency_cm-1": 177, "symmetry": "Bu", "relative_intensity": null, "raman_active": false, "kinetic_energy": "Se 100%"}, {"frequency_cm-1": 179, "symmetry": "Bg", "relative_intensity": null, "raman_active": true, "kinetic_energy": "Se 89%"}, {"frequency_cm-1": 214, "symmetry": "Ag", "relative_intensity": null, "raman_active": true, "kinetic_energy": "Se 100%"}, {"frequency_cm-1": 298, "symmetry": "Eg", "relative_intensity": null, "raman_active": true, "kinetic_energy": "Al 77%, Se 23%", "motion": "stretches Al–Se"}, {"frequency_cm-1": 341, "symmetry": "Eu (⊥ c)", "relative_intensity": 100, "raman_active": false, "kinetic_energy": "Al 79%, Se 20%", "motion": "stretches Al–Se"}, {"frequency_cm-1": 346, "symmetry": "Au (∥ c)", "relative_intensity": 65, "raman_active": false, "kinetic_energy": "Al 84%, Se 16%", "motion": "stretches Al–Se"}, {"frequency_cm-1": 418, "symmetry": "Bg", "relative_intensity": null, "raman_active": true, "kinetic_energy": "Al 87%", "motion": "stretches Al–Se"}]}, "structure": {"cell": {"a": 7.548, "c": 6.352}, "sites": [["Al", "4d", 0, 0.5, 0.25], ["Te", "2a", 0, 0, 0], ["Se", "8h", 0.1731, 0.3332, 0]], "relaxed_in": "r²SCAN+rVV10", "starting_structure": "a calculated one, made by putting other elements into a structure from the Materials Project or the Crystallography Open Database and relaxing it with the learned potential PET-OMat"}, "ground_state": {"method": "r²SCAN+rVV10", "program": "dft", "energy_above_hull_meV_per_atom": 0, "magnetic_order": "none"}, "notes_on_the_results": {"notes": ["The Born charges, as means over directions and each element's atoms, are 2.66 for Al, 3.16 for Te and −2.12 for Se. A line's dipole needn't follow from the mean Born charges, since their principal values run from −0.46 to 4.97 for Te and from −3.76 to −1.11 for Se."]}, "run_times": {"this_property": ["r²SCAN+rVV10 finite-difference Γ-point phonons with their ground state (7 atoms, 96 k-points): 31 s on 16 vCPUs (AMD EPYC).", "r²SCAN DFPT permittivity and Born charges with their ground state (7 atoms, 96 k-points, further k-points of its own for the field's response): 19 s on 16 vCPUs (Intel Xeon).", "Together these used 13 vCPU-minutes."]}}